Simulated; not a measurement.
{"formula": "AlSb", "space_group": "F-43m", "property": "an insulator's onset of absorption, refractive index and limiting solar efficiency", "method": {"name": "an absorption spectrum, starting from the crystal as relaxed in r²SCAN+rVV10", "program": "dft", "settings": {"gap": "own", "wavelength": 589, "thickness": 500}, "run_in": "r²SCAN+rVV10", "by_quantity": ["optical gap: r²SCAN+rVV10 with independent particles and r²SCAN+rVV10's gap, where absorption reaches 1 per μm; by direct transitions alone, 0.73 eV above the indirect gap", "birefringence: r²SCAN+rVV10 with independent particles and r²SCAN+rVV10's gap, at long wavelengths; in size", "electronic permittivity: r²SCAN+rVV10 with independent particles and r²SCAN+rVV10's gap", "refractive index: r²SCAN+rVV10 with independent particles and r²SCAN+rVV10's gap, at long wavelengths"], "in_general": "Direct transitions are summed as independent particles, usually on r²SCAN's bands, and all are moved by one shift, to the chosen method's least direct gap. Excitons, local fields, phonons and spin–orbit coupling are left out. Abbe numbers are typically a quarter too high, and absorption near the edge is often only half the measured. The DFT code gives the shifted dielectric function and the gap's transitions, from few k-points, since it interpolates by k·p theory. Our own scripts work out the absorption, indices, Kane energy and a film's limiting efficiency under NREL's ASTM G173 spectrum."}, "structure": {"cell": {"a": 6.159}, "sites": [["Al", "4a", 0, 0, 0], ["Sb", "4c", 0.25, 0.25, 0.25]], "relaxed_in": "r²SCAN+rVV10", "starting_structure": "a measured one from the Crystallography Open Database"}, "values": {"photon_energy_at_which_absorption_reaches_1_per_μm_in_eV": "2.17 (by direct transitions alone, 0.73 eV above the indirect gap)", "height_of_the_onset_of_absorption_above_the_band_gap_in_eV": 0.73, "Kane_energy_of_the_transition_across_the_least_direct_gap_in_eV": 17.72, "spread_of_the_onset_of_absorption_between_polarisations_in_eV": 0, "absorption_coefficient_at_589_nm_in_per_μm": 0.35, "limiting_solar_efficiency_of_a_film_500_nm_thick_in_%": 11.3, "refractive_index_at_589_nm": 3.95, "refractive_index_at_589_nm_if_that_lies_below_the_direct_gap": null, "long-wave_refractive_index_by_independent_particles": 3.24, "electronic_permittivity_by_independent_particles": 10.5, "birefringence_at_589_nm": 0, "birefringence_at_589_nm_if_that_lies_below_the_direct_gap": null, "long-wave_birefringence_by_independent_particles": 0, "Abbe_number": null}, "notes_on_the_results": {"notes": ["Optical spectrum by independent particles, in the DFT code with r²SCAN+rVV10, without excitons, local fields, phonons or spin–orbit coupling. The least direct gap is the same as in r²SCAN+rVV10, 2.09 eV. The band gap in r²SCAN+rVV10 is 1.44 eV, and without phonons nothing is absorbed between the two.", "The transition across r²SCAN+rVV10's least direct gap, at Γ, is allowed: its Kane energy 2|p|²/m is 17.72 eV, as a mean over polarisations. That is summed over the 3 transitions within about 0.03 eV of the lowest.", "Averaged over polarisations, absorption reaches 1 per μm (10⁴ cm⁻¹) at 2.17 eV, which is 0.73 eV above the band gap of 1.44 eV, and 10 per μm at 2.63 eV. At 589 nm (2.10 eV) it is 0.35 per μm.", "Up to 9 eV, the mean ε₂ has a peak of 40 at 3.9 eV.", "With the ions held, the mean permittivity is 10.50 in the static limit, for a long-wave index of 3.24. At 589 nm the refractive index is 3.95. That photon's energy lies above the direct gap, so the index there is the real part of a complex one, and can change fast with the wavelength. The index rises by 1.0034 from 656 to 486 nm, for an Abbe number of 2.9, which doesn't count, since the crystal absorbs at or near those wavelengths.", "Sunlight (AM1.5G) offers 31.3 mA/cm² above the band gap of 1.44 eV, of which a film 500 nm thick on a mirror, with no reflection at its front, absorbs 11.0 by direct transitions. With only the radiative loss of a perfect absorber with that gap, the film's efficiency would be 11.3%."]}, "run_times": {"this_calculation": ["r²SCAN+rVV10 single point with independent-particle optics, 2 runs (2 atoms, 7×7×7 k-mesh): 3 s (1 k-point for the optics, 5 empty bands) and 6 s (12 empty bands) on 4 vCPUs (Intel Xeon)."]}}